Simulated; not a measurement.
{"formula": "Ni2CoGe", "space_group": "I4/mmm", "property": "relaxed structure and formation energy", "method": {"name": "r²SCAN", "program": "dft", "known_error": "On magnetic metals in our tests, it missed measured formation enthalpies by 0.08 eV per atom and volumes by 2% on average. Its competing phases and elements may have used any of our builds. Put on one zero, their energies agreed within 0.13 meV per atom in nine of ten, but about one magnetic run in fifty ended in another state."}, "notes": ["A learned potential took the relaxation's first steps, and DFT finished it. No distortion of lower symmetry was looked for, except any that an order of spins or orbitals brings, so the crystal may be unstable against one.", "The hull is built from a list of measured and predicted phases of these elements, in the same method. Most of those were relaxed by a learned potential and then loosely by DFT, which in a few left the potential's cell as it was.", "In our tests the cohesive energies of 22 transition metals missed by 0.4 eV per atom on average, and a compound carries its elements' errors in proportion.", "The states at the Fermi level are averaged over about 0.1 eV.", "A label such as Ni1 counts that element's sites, in the structure's order.", "r²SCAN puts the magnetic metals Cr, Fe and Co too low in energy beside many of their compounds, so one that has been made can seem unstable, most of all where that element is among its competing phases. In our tests, the formation energies of CoSb, Co₂P, Zr₂Co, HfCo₂, FeGe, FeSi and Cr₃Si lay about 0.1 to 0.2 eV per atom above measured ones, but those of Pt's alloys with Cr or Fe (CrPt₃, FePt, FePt₃ and Fe₃Pt) lay about as far below.", "r²SCAN can give a metal moments that are too large, or that the real one lacks, and can choose the wrong order."], "caution": "Some of these results are doubtful; see the notes after them.", "values": {"formation_energy_eV_per_atom": -0.121, "energy_above_hull_meV_per_atom": 75, "cohesive_energy_eV_per_atom": 4.6, "band_gap_eV": 0.0, "states_at_fermi_level_per_eV_per_atom": 0.72, "unenhanced_sommerfeld_coefficient_mJ_per_K2_per_mol_of_atoms": 1.71, "density_g_per_cm3": 9.2, "volume_Å3_per_atom": 11.23, "magnetic_order": "ferromagnetic", "kind_of_order_is_decided_in_this_method": false, "net_moment_μB_per_formula_unit": 2.04, "dimensions_of_bonding": 3, "is_polar": false, "nearest_neighbours_Å": {"Co–Co": 2.49, "Ni–Ge": 2.49}, "neighbours": {"Ni1": "4 Ge at 2.49 Å and 8 Ni (4 at 2.49 and 4 at 2.52 Å) [cuboctahedron]", "Ni2": "4 Ge at 2.49 Å, 4 Ni at 2.52 Å and 4 Co at 2.53 Å [cuboctahedron]", "Co": "4 Co at 2.49 Å, 4 Ni at 2.53 Å and 4 Ge at 2.56 Å [cuboctahedron]", "Ge": "8 Ni at 2.49 Å and 4 Co at 2.56 Å [cuboctahedron]"}, "shortest_distances_of_other_pairs_Å": {"Ge–Ge": 3.51}, "lowest_mixture_of_other_formulas": [{"formula": "Ni5Ge3", "space_group": "C2/c", "share_of_atoms": 0.5, "formation_energy_eV_per_atom": -0.27, "structure_is_from": "the Materials Project"}, {"formula": "Ni3Ge", "space_group": "Pm-3m", "share_of_atoms": 0.25, "formation_energy_eV_per_atom": -0.244, "structure_is_from": "the Materials Project"}, {"formula": "Co", "share_of_atoms": 0.25}], "energy_above_that_mixture_meV_per_atom": 75}, "structure": {"cell": {"a": 3.525, "c": 14.462}, "sites": [["Ni", "4c", 0, 0.5, 0], ["Ni", "4e", 0, 0, 0.1243], ["Co", "4d", 0, 0.5, 0.25], ["Ge", "4e", 0, 0, 0.3788]], "relaxed_in": "r²SCAN", "before_relaxation": {"source": "a calculated one from the Alexandria database", "space_group": "I4/mmm", "cell": {"a": 3.611, "c": 14.014}, "sites": [["Ni", "4c", 0, 0.5, 0], ["Ni", "4e", 0, 0, 0.1259], ["Co", "4d", 0, 0.5, 0.25], ["Ge", "4e", 0, 0, 0.3734]]}}, "notes_on_the_results": {"notes": ["The formation energy is relative to ferromagnetic fcc Ni, ferromagnetic fcc Co (lower in r²SCAN than its usual form) and diamond Ge.", "Another structure of this formula, one from Alexandria in space group P4/mmm, lies 6 meV per atom below the crystal. That structure has a formation energy of −0.127 eV per atom and 11.3 Å³ per atom, and is listed with 4 atoms in its primitive cell. On its own mesh of k-points, that structure's gap is zero in r²SCAN.", "The magnetic order is undecided, since the lowest states are too close to rank with confidence."]}, "run_times": {"relaxation_and_ground_state": ["The learned potential PET-OMat, first guess at the structure, which DFT may not use (8 atoms): 8 s on 4 vCPUs (AMD EPYC).", "r²SCAN single point, 12 runs: from 9 s (8 atoms, 400 k-points, light settings) to 48 s (8 atoms, 1,024 k-points, spin-polarised) on 4 vCPUs (Intel Xeon), summing to 5.4 min.", "r²SCAN single point, 8 runs (spin-polarised): from 15 s (16 atoms, 200 k-points, light settings) to 91 s (32 atoms, 98 k-points, light settings) on 16 vCPUs (Intel Xeon), summing to 6.5 min.", "r²SCAN relaxation, 6 runs (spin-polarised): from 18 s (8 atoms, 1,125 k-points, 5 steps) to 2.9 min (32 atoms, 128 k-points, 7 steps) on 16 vCPUs, summing to 6.5 min.", "r²SCAN single point with band energies (8 atoms, 1,024 k-points, bands at 223 k-points, spin-polarised): 15 s on 16 vCPUs (Intel Xeon).", "Together these used 3.9 vCPU-hours."]}}